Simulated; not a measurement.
{"fragment": "CFO", "formula": "COF", "face": "Ir(100)", "about": "Part of a network of reactions for the thermal atomic layer deposition of Ir on itself. The slab was cut from the crystal at rev-vdW-DF2's lattice (a = 3.859 Å), and is 7.7 Å thick, with its lowest 60% of atoms held. In rev-vdW-DF2 its surface energy is 22% above that of the lowest face that was tried, (111). In rev-vdW-DF2's tests of this slab with Cl, CO and an adatom, a finer k-mesh than the energies' moved an energy of adsorption by up to 0.009 eV (0.5%), a wider cell (where the site was the same) by 0.02 eV (0.9%), and more held layers by 0.06 eV (3.3%), where the percentages are of those energies' mean size. This face is as it was cut. A real clean Ir(100) takes on a denser, nearly hexagonal top layer, which many adsorbates undo, and which wasn't calculated.", "method": "Plane-wave PAW DFT. rev-vdW-DF2 made the structures and vibrations, from starts that learned potentials proposed, and r²SCAN+rVV10, optB88-vdW and RPBE are single points on those structures. optB88-vdW is close kin to rev-vdW-DF2, so their agreement shows little, and RPBE has no dispersion, so it binds large fragments too weakly. A star marks what is adsorbed. Each fragment is alone in its cell on a clean face, where a film that grows is crowded and rough. Energies are electronic, with no zero-point energy unless they say so. The slab is Ir80, with its lowest 48 atoms held, in a cell of 1.19 nm² by 25 Å, with a dipole correction. Its k-mesh is 2×2 shifted for structures and 3×3 shifted for energies, which are extrapolated from a Gaussian smearing of 0.2 eV. Each energy had a search for lower electronic states. rev-vdW-DF2's also tested for a magnet, and the other methods have spin only where it found one. Free molecules and solids were relaxed in rev-vdW-DF2 too, in cells and meshes of their own, and each method has one cutoff for them and the slab. Atoms count as bonded within 1.22 times the sum of their covalent radii plus 0.1 Å, and hollows of different stacking aren't told apart. Wavenumbers are with the slab held still, so by the reduced mass the stretch of a bond to one of its atoms is too low, by up to about half where that atom is much the lighter.", "search": "The learned potential PET-MAD relaxed 112 starts, which were made by docking it at random sites. It then tried 64 changes to the lowest. Another learned potential relaxed 144 more starts. DFT relaxed 2 of the proposed structures.", "known_errors": ["Against 9 binding energies of H, O and small molecules on Ru, Rh and Ir, derived from measurements, the mean absolute error was 0.33 eV (29% of the mean size) in rev-vdW-DF2, 0.49 (43%) in r²SCAN+rVV10, 0.33 (29%) in optB88-vdW and 0.29 (25%) in RPBE. In rev-vdW-DF2, all of them were too strong. RPBE's error is mostly that of NH₃ and two alkanes, which it binds too weakly or not at all. In rev-vdW-DF2, 7 differences between them of over 0.2 eV (0.61 on average) were 25% off, and 100% had the right sign. So rev-vdW-DF2 missed our pass mark (0.2 eV and 25%, with differences under 50% off and 85% right in sign). Trends between faces are barely tested. No measured case had a halogen, a precursor or a large ligand, or was on Mo or a compound.", "A random 75 early fragments were searched again, about three times as hard and from another seed. In rev-vdW-DF2 that found a state over 0.1 eV lower (3% of a mean formation energy) in 6 of them, by at most 0.8 eV. The larger ones among them had had about 50 to 65 starts on PET-MAD, where later ones have 112."], "first_starts_that_became_something_else_on_PET-MAD": {"CO* + F*": 16}, "formation_energy_eV": {"reaction": "H2O(g) + CH4(g) + HF(g) → CFO* + 3.5 H2(g)", "rev-vdW-DF2": 1.25, "r²SCAN+rVV10": 1.28, "optB88-vdW": 1.17, "RPBE": 1.97, "range": "0.80 eV, 56% of their mean size (0.11 eV without RPBE)", "signs": "agree"}, "in_rev-vdW-DF2": {"bonded": "O to 1 Ir; C to 1 Ir", "bonds_to_the_slab_Å": {"O1–Ir(s)": [2.15], "C2–Ir(s)": [1.97]}, "own_bonds_Å": {"O1–C2": 1.25, "C2–F3": 1.34}, "bader_charge_e": -0.37, "bader_charges_e": {"O1": -1.05, "C2": 1.3, "F3": -0.62}, "work_function_eV": {"clean": 5.81, "with_it": 5.91}, "d_band_centre_of_the_bonded_atoms_when_clean_eV": -2.02, "largest_move_of_a_slab_atom_Å": 0.11, "wavenumbers_cm-1": "50 138 160 278 377 508 714 1093 1409", "poses_and_their_eV_above_it_on_the_structures_mesh": [["O to 1 Ir; C to 1 Ir", 0.0], ["O to 2 Ir; C to 2 Ir", 0.09]], "structure_Å": "O1 0.00 0.00 2.08; C2 0.00 -1.24 1.90; F3 0.00 -1.97 3.02; Ir(s) 0.01 0.78 0.08; Ir(s) 0.01 -2.05 0.10"}, "run_times": ["a search for a fragment's poses with the learned potential PET-MAD (83 atoms): 445 s on 16 vCPUs (AMD EPYC).", "relaxations with a learned potential, and not DFT (83 atoms): 11 s on one shared H100.", "rev-vdW-DF2 relaxation of a slab, 3 runs (80 to 83 atoms): 58 to 240 s each on 16 vCPUs (Intel Xeon).", "rev-vdW-DF2 single point on a slab, with a search for lower electronic states, 4 runs (80 to 83 atoms): 29 to 814 s each on 16 vCPUs (AMD EPYC, Intel Xeon).", "r²SCAN+rVV10 single point on a slab, with a search for lower electronic states, 2 runs (80 to 83 atoms): 193 to 223 s each on 16 vCPUs (AMD EPYC).", "optB88-vdW single point on a slab, with a search for lower electronic states, 2 runs (80 to 83 atoms): 49 to 172 s each on 16 vCPUs (AMD EPYC, Intel Xeon).", "RPBE single point on a slab, with a search for lower electronic states, 2 runs (80 to 83 atoms): 56 to 63 s each on 16 vCPUs (AMD EPYC).", "rev-vdW-DF2 force constants of an adsorbate by finite differences in the DFT code (83 atoms): 588 s on 16 vCPUs (Intel Xeon)."]}